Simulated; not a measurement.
{"formula": "ZnCo2Se4", "space_group": "Fd-3m", "property": "Seebeck coefficient against doping and temperature", "of": {"carriers": "electrons"}, "method": {"name": "Boltzmann equation at a constant relaxation time, on HSE06's bands with spin–orbit coupling, as our own script fitted them to its levels and r²SCAN's", "program": "The DFT code and BoltzTraP2 26.3.1", "known_error": "In our tests on 16 doped crystals with gaps under 1 eV in r²SCAN, it missed 66 measured coefficients by 20 μV/K in the median, and nine in ten by under 70."}, "notes": ["BoltzTraP2 interpolated the bands from 84 k-points that symmetry leaves distinct, and misses further points near the edges by about 2 meV.", "Each mass is that of one parabolic band with as many electrons and the same conductivity or Seebeck coefficient. Those are of the electrons alone, and count the undoped crystal's own among them.", "While one sign of carrier conducts, the coefficient depends on how the relaxation time changes with energy, and not on its length. The second set of values has scattering in proportion to the density of states, which in doped crystals missed measurements by more, nearly always falling short, and sometimes had the wrong sign.", "Doping only moves the Fermi level in the static crystal's bands, which is crude at 10²¹ per cm³. Phonon drag and polarons are left out, and whether the crystal can be so doped or so heated isn't calculated."], "caution": "Some of these results are doubtful; see the notes after them.", "structure": {"origin_choice": 2, "cell": {"a": 10.116}, "sites": [["Zn", "8a", 0.125, 0.125, 0.125], ["Co", "16d", 0.5, 0.5, 0.5], ["Se", "32e", 0.2644, 0.2644, 0.2644]], "relaxed_in": "r²SCAN", "starting_structure": "a calculated one from the Alexandria database"}, "values": {"net_doping_per_cm3": [1e+18, 1e+19, 1e+20, 1e+21], "seebeck_coefficient_microvolt_per_K": {"300 K": [-643, -445, -251, -88], "600 K": [-727, -531, -334, -148], "900 K": [-335, -562, -379, -188]}, "seebeck_coefficient_with_scattering_by_density_of_states_microvolt_per_K": {"300 K": [-605, -407, -214, -55], "600 K": [-673, -481, -284, -100], "900 K": [143, -468, -327, -138]}, "conductivity_over_relaxation_time_1e18_per_ohm_m_s": {"300 K": [0.036, 0.36, 3.6, 39], "600 K": [0.037, 0.36, 3.7, 36], "900 K": [0.079, 0.35, 3.4, 33]}, "undoped_seebeck_coefficient_microvolt_per_K": {"600 K": -103, "900 K": -73}, "undoped_seebeck_coefficient_with_scattering_by_density_of_states_microvolt_per_K": {"600 K": 475, "900 K": 347}, "undoped_conductivity_over_relaxation_time_1e18_per_ohm_m_s": {"600 K": 0.0021, "900 K": 0.071}, "undoped_carriers_of_each_sign_per_cm3": {"600 K": 3e+16, "900 K": 1.1e+18}, "fermi_level_above_the_conduction_band_bottom_eV": {"300 K": [-0.13, -0.07, -0.01, 0.11], "600 K": [-0.31, -0.19, -0.07, 0.09], "900 K": [-0.48, -0.34, -0.16, 0.05]}, "conductivity_mass_in_electron_masses": {"300 K": [0.79, 0.79, 0.78, 0.73], "600 K": [0.77, 0.77, 0.77, 0.78], "900 K": [0.82, 0.82, 0.83, 0.86]}, "seebeck_mass_in_electron_masses": {"300 K": [3.2, 3.2, 3.2, 3.1], "600 K": [3.1, 3.1, 3.1, 3.0], "900 K": [3.0, 3.0, 3.0, 2.9]}, "highest_power_factor_over_relaxation_time_1e10_W_per_m_K2_s": {"300 K": 32, "600 K": 79, "900 K": 120}, "doping_at_that_power_factor_per_cm3": {"300 K": 6e+20, "600 K": 1e+21, "900 K": 1e+21}, "seebeck_coefficient_at_that_power_factor_microvolt_per_K": {"300 K": -123, "600 K": -151, "900 K": -188}, "gap_of_these_bands_eV": 0.91}, "ground_state": {"method": "r²SCAN", "program": "dft", "energy_above_hull_meV_per_atom": 24, "magnetic_order": "none"}, "notes_on_the_results": {"notes": ["The bands are r²SCAN's, corrected by a fit to HSE06's own levels at 33 k-points. Near the edges the fit misses a point that is left out of it by about 6 meV, on average.", "The bands have a gap of 0.91 eV, against a gap of 0.34 eV in r²SCAN with spin–orbit coupling. HSE06 was made self-consistent on a thin k-mesh, which can widen a narrow gap by about 0.05 eV.", "Within 0.3 eV of their bottom, the conduction bands have minima at a point near k = (0.89, 0, 0) (3 valleys) and at X (3 valleys, shared by 2 bands, 0.06 eV higher). Here k is in the reciprocal axes of the conventional cell. Valleys with a barrier of under 15 meV between them count as one.", "The undoped crystal's own electrons and holes change the coefficient by 10 μV/K or more up to 10¹⁹ per cm³ at 900 K, and the second set's often at heavier doping and lower temperature too. Those values hang on the gap, and on giving electrons and holes the same relaxation time.", "The undoped values hang on the gap, and the coefficient above all on the assumption that electrons and holes have the same relaxation time. At 600 and 900 K the two sets disagree even in its sign, so the bands alone don't settle it. At 600 K they hold only for a perfect crystal, since a real one's defects can outnumber so few carriers. At 300 K the gap is too wide for the sums to give them.", "The highest power factor is sought among the dopings of 10¹⁷ to 10²¹ per cm³ that give the coefficient the carriers' own sign, and leave the Fermi level within 0.5 eV of the gap. At 900 K it is still rising at one of those limits.", "The remaining notes are on the crystal's structure and ground state.", "In r²SCAN, a gap as narrow as this crystal's is often half the real one, or less."]}, "run_times": {"this_property": ["r²SCAN+SOC single point with band energies, 8 runs (14 atoms, 4×4×4 k-mesh): from 11 s (bands at 3 k-points) to 28 s (bands at 38 k-points) on 16 vCPUs, summing to 2.2 min.", "Gaussian-process model of a hybrid's correction to the bands, 3 runs: 1 s each on 4 vCPUs, summing to 3 s.", "HSE06+SOC single point with band energies, 4 runs (14 atoms, 16 k-points, light settings): from 45 s (bands at 6 k-points) to 94 s (bands at 9 k-points) on 32 vCPUs, summing to 4.4 min.", "BoltzTraP2, band interpolation and Boltzmann transport (14 atoms, 10 bands, 84 irreducible k-points): 4 s on 4 vCPUs (AMD EPYC).", "BoltzTraP2, band interpolation and search for valleys (14 atoms, 10 bands, 84 irreducible k-points): 2 s on 4 vCPUs (AMD EPYC).", "Together these used 2.9 vCPU-hours."]}}